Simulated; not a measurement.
{"formula": "Ag3AsS3", "space_group": "R3c", "property": "infrared spectrum", "method": {"name": "r²SCAN, from the harmonic vibrations at Γ and the Born charges", "program": "dft", "known_error": "In our tests of r²SCAN on 200 measured infrared and Raman lines of 41 crystals, half of the frequencies were within 1.6% and nine in ten within 7%, soft ones worst, but no intensity was compared with a measurement."}, "notes": ["By symmetry, the optical modes are 6A1 + 13E, seen in both Raman and infrared spectra; and 7A2, seen in neither.", "Only a few kinds of bond are examined in naming a mode's motion, so it may also stretch others.", "The lines are at their harmonic, transverse frequencies. Stability away from Γ wasn't calculated. Intensities are areas, averaged over directions and for a mole of the formula as it's written. A relative one has the largest as 100, and is null where symmetry forbids the line. Brackets give the direction of the field that is absorbed. Only the main shares of the kinetic energy are given.", "The remaining notes are on the crystal's structure and ground state.", "r²SCAN puts Cu's and Ag's filled d levels too high, so such a compound's gap is typically 0.6 to 1.1 eV too narrow, and can close."], "caution": "Some of these results are doubtful; see the notes after them.", "structure": {"cell": {"a": 10.733, "c": 9.138}, "sites": [["Ag", "18b", -0.0374, 0.3757, 0], ["As", "6a", 0, 0, 0.3829], ["S", "18b", 0.1159, 0.2155, 0.5026]], "relaxed_in": "r²SCAN", "starting_structure": "a calculated one from the Materials Project"}, "values": {"infrared_active_lines": 19, "strongest_line_cm-1": 322, "its_intensity_km_per_mol": 444, "total_intensity_km_per_mol": 1081, "highest_polar_longitudinal_frequency_cm-1": 361, "lines": [{"frequency_cm-1": 9, "symmetry": "E (⊥ c)", "relative_intensity": 3, "raman_active": true, "kinetic_energy": "Ag 89%"}, {"frequency_cm-1": 17, "symmetry": "A2", "relative_intensity": null, "raman_active": false, "kinetic_energy": "Ag 98%"}, {"frequency_cm-1": 32, "symmetry": "A1 (∥ c)", "relative_intensity": 1, "raman_active": true, "kinetic_energy": "Ag 97%"}, {"frequency_cm-1": 32, "symmetry": "E (⊥ c)", "relative_intensity": 0, "raman_active": true, "kinetic_energy": "Ag 99%"}, {"frequency_cm-1": 39, "symmetry": "E (⊥ c)", "relative_intensity": 2, "raman_active": true, "kinetic_energy": "Ag 93%"}, {"frequency_cm-1": 41, "symmetry": "A2", "relative_intensity": null, "raman_active": false, "kinetic_energy": "Ag 95%"}, {"frequency_cm-1": 43, "symmetry": "A1 (∥ c)", "relative_intensity": 2, "raman_active": true, "kinetic_energy": "Ag 82%"}, {"frequency_cm-1": 44, "symmetry": "E (⊥ c)", "relative_intensity": 4, "raman_active": true, "kinetic_energy": "Ag 83%"}, {"frequency_cm-1": 57, "symmetry": "A2", "relative_intensity": null, "raman_active": false, "kinetic_energy": "Ag 58%, S 21%, As 21%"}, {"frequency_cm-1": 64, "symmetry": "E (⊥ c)", "relative_intensity": 0, "raman_active": true, "kinetic_energy": "Ag 64%, S 19%, As 17%"}, {"frequency_cm-1": 103, "symmetry": "E (⊥ c)", "relative_intensity": 4, "raman_active": true, "kinetic_energy": "As 39%, S 32%, Ag 30%"}, {"frequency_cm-1": 122, "symmetry": "E (⊥ c)", "relative_intensity": 2, "raman_active": true, "kinetic_energy": "As 56%, S 29%, Ag 15%"}, {"frequency_cm-1": 145, "symmetry": "A1 (∥ c)", "relative_intensity": 0, "raman_active": true, "kinetic_energy": "As 47%, Ag 34%, S 19%"}, {"frequency_cm-1": 153, "symmetry": "A2", "relative_intensity": null, "raman_active": false, "kinetic_energy": "As 54%, Ag 30%, S 16%"}, {"frequency_cm-1": 191, "symmetry": "A1 (∥ c)", "relative_intensity": 0, "raman_active": true, "kinetic_energy": "S 91%", "motion": "stretches Ag–S"}, {"frequency_cm-1": 231, "symmetry": "E (⊥ c)", "relative_intensity": 4, "raman_active": true, "kinetic_energy": "S 86%", "motion": "stretches Ag–S"}, {"frequency_cm-1": 232, "symmetry": "A2", "relative_intensity": null, "raman_active": false, "kinetic_energy": "S 95%", "motion": "stretches Ag–S"}, {"frequency_cm-1": 232, "symmetry": "E (⊥ c)", "relative_intensity": 8, "raman_active": true, "kinetic_energy": "S 86%", "motion": "stretches Ag–S"}, {"frequency_cm-1": 261, "symmetry": "E (⊥ c)", "relative_intensity": 67, "raman_active": true, "kinetic_energy": "S 70%, As 16%", "motion": "stretches Ag–S"}, {"frequency_cm-1": 274, "symmetry": "E (⊥ c)", "relative_intensity": 0, "raman_active": true, "kinetic_energy": "S 82%, Ag 17%", "motion": "stretches Ag–S"}, {"frequency_cm-1": 277, "symmetry": "A1 (∥ c)", "relative_intensity": 14, "raman_active": true, "kinetic_energy": "S 78%, Ag 17%", "motion": "stretches Ag–S"}, {"frequency_cm-1": 278, "symmetry": "A2", "relative_intensity": null, "raman_active": false, "kinetic_energy": "S 83%, Ag 16%", "motion": "stretches Ag–S"}, {"frequency_cm-1": 322, "symmetry": "E (⊥ c)", "relative_intensity": 100, "raman_active": true, "kinetic_energy": "S 76%, As 23%", "motion": "stretches As–S"}, {"frequency_cm-1": 333, "symmetry": "E (⊥ c)", "relative_intensity": 15, "raman_active": true, "kinetic_energy": "S 78%, As 19%", "motion": "stretches As–S and Ag–S"}, {"frequency_cm-1": 356, "symmetry": "A1 (∥ c)", "relative_intensity": 15, "raman_active": true, "kinetic_energy": "S 82%, As 18%", "motion": "stretches As–S"}, {"frequency_cm-1": 363, "symmetry": "A2", "relative_intensity": null, "raman_active": false, "kinetic_energy": "S 79%, As 20%", "motion": "stretches As–S"}]}, "measured": ["The measured highest infrared-active phonon that isn't an LO mode is 364 cm⁻¹, at liquid-nitrogen temperature, by infrared spectroscopy, on a powder in a CsI pellet (Soptrajanov et al., Neues Jahrbuch für Mineralogie, Abhandlungen, 1993).", "A measured frequency includes anharmonicity, which a harmonic one leaves out, and a mode that the measurement doesn't see can lie higher."], "ground_state": {"method": "r²SCAN", "program": "dft", "energy_above_hull_meV_per_atom": 0, "magnetic_order": "none"}, "notes_on_the_results": {"notes": ["The Born charges, as means over directions and each element's atoms, are 0.93 for Ag, 1.90 for As and −1.57 for S. A line's dipole needn't follow from the mean Born charges, since their principal values run from 0.67 to 1.17 for Ag, from 0.73 to 2.49 for As and from −2.62 to −0.89 for S.", "The polar mode at 9 cm⁻¹ is so soft that a small error in the forces would move it far.", "The lowest vibration at Γ, at 9 cm⁻¹, is too near zero to tell whether the crystal would distort.", "In this method a strain lowers the structure's energy, so it is mechanically unstable, and these values are for it undistorted.", "The remaining notes are on the crystal's structure and ground state.", "The crystal's relaxation moved far from the starting structure."]}, "run_times": {"this_property": ["r²SCAN DFPT Γ-point phonons, permittivity and Born charges with their ground state (14 atoms, 54 k-points, further k-points of its own for the field's response): 63 s on 16 vCPUs (AMD EPYC).", "r²SCAN DFPT Γ-point phonons with their ground state (14 atoms, 176 k-points): 1.8 min on 16 vCPUs (AMD EPYC).", "Together these used 45 vCPU-minutes."]}}